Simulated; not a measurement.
{"formula": "Sr3Ag9Al2", "space_group": "Immm", "property": "orbital make-up of the electronic states", "method": {"name": "r²SCAN, with Löwdin's projections of the states", "program": "our DFT code", "known_error": "In our tests on 61 crystals, our DFT code and VASP agreed within 0.05 eV on a centre and 1 point on a share nine times in ten, but another choice of orbitals often changes a share by 10 to 60% of itself, and typically moves a centre by 0.1 eV, or by 0.3 for an early metal's d and 0.7 for a metal's p."}, "notes": ["Our DFT code projects the states on free atoms' orbitals, made orthogonal by Löwdin's method, and our own script averages over energy, so counts and shares are approximate.", "A shell's centre is the mean energy of the middle 80% of its filled states, over all its element's atoms, and its marks are the means around their 10% and 90% points. Its count includes its share of the bonds, so a formally empty shell has one too.", "Energies are from the Fermi level, and states are counted down to −12 eV, or −17 for Al 3p. A shell may have gaps between its marks, so its centre is a mean and needn't be a level. Weight in a distant band can pull a mark far out, and the centre too.", "Densities of states are of both spins, and are converged to about 5%, except beside narrow peaks and in dips. Those at the Fermi level are averaged over about 0.1 eV, so beside a steep edge they take in its tail.", "The rest of the states lies in shells that aren't named, such as most elements' outer s, or in no orbital, as between the atoms. Most metals' empty p shells aren't projected on, so their neighbours' counts and shares take in part of that weight.", "The empty d shell of Sr is projected on for the shares, and not for the counts.", "The d shell of Sr is wide enough to take in part of the neighbours' states, so its weight at the Fermi level can be too high."], "structure": {"cell": {"a": 4.628, "b": 10.166, "c": 13.355}, "sites": [["Sr", "2a", 0, 0, 0], ["Sr", "4i", 0, 0, 0.3044], ["Ag", "2d", 0.5, 0, 0.5], ["Ag", "8l", 0, 0.2804, 0.1193], ["Ag", "8l", 0, 0.3577, 0.3308], ["Al", "4h", 0, 0.2145, 0.5]], "relaxed_in": "r²SCAN", "starting_structure": "a calculated one from the Alexandria database"}, "values": {"filled_shells": {"Ag 4d": {"electrons_per_atom": 9.9, "centre_eV": -4.98, "lower_mark_eV": -5.9, "upper_mark_eV": -3.9}, "Al 3p": {"electrons_per_atom": 2.7, "centre_eV": -2.62, "lower_mark_eV": -5.8, "upper_mark_eV": -0.3}}, "states_at_the_fermi_level_per_eV_per_atom": 0.4, "mean_states_per_eV_per_atom_in_ranges_from_the_fermi_level": {"−1.5 to 0 eV": 0.36, "−0.3 to 0 eV": 0.44, "0 to 0.3 eV": 0.38, "0 to 1.5 eV": 0.42}, "shares_at_the_fermi_level_percent": {"Al 3p": 30, "Sr 4d": 27, "Ag 4d": 7, "the rest": 36}, "states_at_the_fermi_level_per_eV_per_atom_of_its_element": {"Sr 4d": 0.5, "Ag 4d": 0.043, "Al 3p": 0.85}}, "ground_state": {"method": "r²SCAN", "program": "our DFT code", "energy_above_hull_meV_per_atom": 73, "magnetic_order": "none"}, "notes_on_the_results": {"notes": ["Within 1.5 eV of the Fermi level the density of states, per eV and atom and averaged over about 0.1 eV, is highest (0.49) at +0.65 eV. Within 1.5 eV of the Fermi level it is lowest (0.30) at the lower end of that range."]}, "run_times": {"this_property": ["Our DFT code, r²SCAN single point with density of states, 2 runs (14 atoms, 9×9×9 k-mesh, 16×16×16 k-mesh for the density of states): 1.9 to 3.6 min each on 16 vCPUs.", "Of these, the runs added for the analysis of the shells (methods run: r²SCAN) used 31 vCPU-minutes.", "Of these, the runs added for the analysis of the Fermi level (methods run: r²SCAN) used 58 vCPU-minutes.", "A calculation may also rest on runs that weren't added for it."]}}